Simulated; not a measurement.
{"formula": "Cs3BiO3", "space_group": "P2_13", "property": "relaxed structure and formation energy", "method": {"name": "r²SCAN+rVV10", "program": "dft", "known_error": "On compounds with a large volume per atom in our tests, it missed measured formation enthalpies by 0.06 eV per atom and volumes by 1.7% on average. Its competing phases and elements may have used one too. Put on one zero, their energies agreed within 0.13 meV per atom in nine of ten, but about one magnetic run in fifty ended in another state."}, "notes": ["A learned potential took the relaxation's first steps, and DFT finished it. No distortion of lower symmetry was looked for, except any that an order of spins or orbitals brings, so the crystal may be unstable against one.", "The values with spin–orbit coupling rest on a further run, with no atom moved. All the others leave it out. In our tests on four compounds of Pb, formation energies lay 0.12 eV per atom below measured enthalpies on average without the coupling, and 0.03 below with it.", "The hull is built from a list of measured and predicted phases of these elements, in the same method. Most of those were relaxed by a learned potential and then loosely by DFT, which in a few left the potential's cell as it was.", "Without spin–orbit coupling, which lowers free atoms of Tl, Pb, Bi and Po, the cohesive energy is too high.", "A label such as Cs1 counts that element's sites, in the structure's order.", "The formation energy is relative to bcc Cs, rhombohedral Bi and O₂ molecules.", "Without spin–orbit coupling, a wide gap in r²SCAN+rVV10 of an oxide of Bi is typically within about 10% of the measured edge of absorption."], "caution": "Some of these results are doubtful; see the notes after them.", "values": {"formation_energy_eV_per_atom": -1.546, "energy_above_hull_meV_per_atom": 0, "cohesive_energy_eV_per_atom": 3.46, "band_gap_eV": 3.56, "gap_is_direct": false, "least_direct_gap_eV": 3.58, "density_g_per_cm3": 5.73, "volume_Å3_per_atom": 27.15, "magnetic_order": "none", "formation_energy_with_spin_orbit_eV_per_atom": -1.505, "band_gap_with_spin_orbit_eV": 3.5, "least_direct_gap_with_spin_orbit_eV": 3.5, "dimensions_of_bonding": 3, "is_polar": false, "nearest_neighbours_Å": {"Bi–O": 2.06, "Cs–O": 2.85}, "neighbours": {"Cs1": "6 O (3 at 3.02 and 3 at 3.21 Å)", "Cs2": "6 O (3 at 3.05 and 3 at 3.17 Å)", "Cs3": "3 O at 2.85 Å [CsO₃, with angles of 90°]", "Bi": "3 O at 2.06 Å [BiO₃ trigonal pyramid]", "O": "1 Bi at 2.06 Å and 5 Cs at 2.85 to 3.21 Å"}, "shortest_distances_of_other_pairs_Å": {"Cs–Bi": 3.66, "Cs–Cs": 3.79}, "lowest_mixture_of_other_formulas": [{"formula": "Cs4Bi2O5", "space_group": "P-1", "share_of_atoms": 0.786, "formation_energy_eV_per_atom": -1.507, "structure_is_by_analogy": true}, {"formula": "Cs2O", "space_group": "R-3m", "share_of_atoms": 0.214, "formation_energy_eV_per_atom": -1.195, "structure_is_from": "the Materials Project"}], "energy_above_that_mixture_meV_per_atom": -106}, "structure": {"cell": {"a": 9.126}, "sites": [["Cs", "4a", 0.0289, 0.0289, 0.0289], ["Cs", "4a", 0.532, 0.532, 0.532], ["Cs", "4a", 0.7716, 0.7716, 0.7716], ["Bi", "4a", 0.2607, 0.2607, 0.2607], ["O", "12b", 0.0385, 0.255, 0.2979]], "relaxed_in": "r²SCAN+rVV10", "before_relaxation": {"source": "a calculated one from the Materials Project", "space_group": "P2_13", "cell": {"a": 9.275}, "sites": [["Cs", "4a", 0.0285, 0.0285, 0.0285], ["Cs", "4a", 0.5319, 0.5319, 0.5319], ["Cs", "4a", 0.7688, 0.7688, 0.7688], ["Bi", "4a", 0.2575, 0.2575, 0.2575], ["O", "12b", 0.037, 0.2543, 0.295]]}}, "notes_on_the_results": {"notes": ["Learned potentials relaxed some other structures of this formula and put them higher, and DFT didn't calculate them, so one may still be lower. The nearest is in space group I-43m, and is estimated to lie about 30 meV per atom higher.", "The relaxed crystal is itself among the listed phases, one from the Materials Project, and the Materials Project or the COD lists a sample in its space group.", "No moments survive from a start with parallel spins.", "The band gap is indirect, from R to M. The least direct gap lies at M."]}, "run_times": {"relaxation_and_ground_state": ["r²SCAN+rVV10 single point, 3 runs (28 atoms): from 22 s (3×3×3 k-mesh) to 57 s (3×3×3 k-mesh, spin-polarised) on 4 vCPUs (Intel Xeon), summing to 1.7 min.", "r²SCAN+rVV10 relaxation (28 atoms, 3×3×3 k-mesh, 6 steps): 20 s on 16 vCPUs (Intel Xeon).", "r²SCAN+rVV10 single point with band energies (28 atoms, 3×3×3 k-mesh, bands at 32 k-points): 21 s on 16 vCPUs (AMD EPYC).", "r²SCAN+rVV10 single point with band energies (28 atoms, 3×3×3 k-mesh, bands at 41 k-points): 2.1 min on 4 vCPUs (Intel Xeon 6975P-C).", "r²SCAN+rVV10+SOC single point with band energies (28 atoms, 3×3×3 k-mesh, bands at 8 k-points): 46 s on 16 vCPUs (Intel Xeon).", "Together these used 39 vCPU-minutes."]}}